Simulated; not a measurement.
{"subject": "Diffusion of one Mo adatom on Co(0001) with Ir in a quarter of its top layer", "series": ["Adatoms on Co(0001) with Ir in a quarter of its top layer, in which the adatom changes", "Mo adatoms on Co(0001), with a solute in a quarter of its top layer, in which the solute changes"], "substrate": "The cell has Co₆₀Ir₄ and one adatom, in 10.06 × 10.06 Å at 60°, and is 22.0 Å high. It was cut from the hcp crystal (a = 2.516 Å in RPBE, and r²SCAN+rVV10's c/a of 1.626), with close-packed rows along x, and its lowest 32 atoms are held. The added element's arrangement is a chosen model, p(2×2), and wasn't compared with others, such as mixed, clustered or misfitted ones. In RPBE the slab's moments of over 0.3 μB are all parallel. The clean slab was relaxed in each semilocal method, also from one random shake, which found nothing lower by over 0.02 eV. No other reconstruction was tried, whatever the real face does.", "method": {"RPBE": "Plane-wave PAW in the DFT code, with a cutoff of 420 eV (the middle of a smooth one), 3 × 3 k-points centred on Γ, Gaussian smearing of 0.15 eV extrapolated to zero, and a dipole correction. Spin is collinear, with a free moment. Each site and saddle is converged to 0.03 eV/Å on DFT's own forces, and each saddle's DFT curvature along its path is negative or nearly zero, unless a doubt says otherwise. Forces had an SCF tolerance of 1e-6 eV an atom, which is looser than the default. Each energy had the default, and the program's search for lower electronic states. In a magnetic slab that search keeps the order of the slab's moments.", "r²SCAN+rVV10": "Converged in the same way at its own lattice constant (-2.1%), with a cutoff of 570 eV. Its points began at RPBE's, and it had no search of its own for other sites or paths.", "search": "The learned potential PET-OMat-S v1.0.0, corrected to this case's 21 RPBE points, proposed the structures. From 10 unlike places it found 2 sites and traced 3 paths between sites, and 5 exchanges with one surface atom, of which DFT followed the lowest if it came within about 0.6 eV of the hops. Every energy here is DFT's, but which sites a saddle joins, and the stability of each point in other directions, rest on that corrected potential. An exchange that DFT didn't follow can still end far below the adatom's lowest site.", "left_out": "The energies have no zero-point or thermal part, and no spin–orbit coupling. The cell is neutral, and the surface has no defects but those named."}, "known_errors": ["No measurement on a strained, capped, alloyed or partly covered metal was compared. Against 87 measured barriers on flat faces, mostly of metals, r²SCAN+rVV10's median error is 26% (0.08 eV), more often too high than too low, which misses our mark of 20%. Between cases that share an adatom or a substrate and differ by over 0.1 eV, it has the right order in 169 of 186 pairs, with a mean error of 47% of the mean difference. The measurements have errors too, and those of different laboratories sometimes differ severalfold. On the 67 that all three have, the median errors are 25% in r²SCAN+rVV10, 26% in PBEsol and 19% in RPBE.", "Against 26 measured adsorption energies of metal atoms, nearly all on metals, r²SCAN+rVV10's median error is 26% (0.53 eV; always guessing the measured median gives 15%), and it binds too strongly in 21. That misses our mark of 10%.", "A harder search from other starts, begun on another potential, was made for 24 random cases of this sort. It changed none of 31 barriers by over 0.03 eV, and 2 more had a value in only one of the searches. Rearranged structures are only met by chance, and it met one over 0.1 eV below the usual search's lowest in 1 of those cases. In one its lowest site was 1.6 eV (20%) higher.", "In 15 random cases on flat metals, two more layers with a finer k-mesh and more vacuum changed barriers by a mean of 0.01 eV (2% of their mean size) and at most 0.03 eV, and adsorption energies by a mean of 0.04 eV (1% or less of their mean size) and at most 0.14 eV. In 1 case the larger cell gave no barrier. In one more the two cells' lowest sites were unlike structures, 2.8 eV apart.", "In 11 random cases on flat metals, a wider cell changed barriers by a mean of 0.01 eV (3% of their mean size) and at most 0.07 eV, and adsorption energies by a mean of 0.04 eV (1% of their mean size) and at most 0.11 eV. In one more the two cells' lowest sites were unlike structures, 1.1 eV apart."], "meanings": "An adsorption energy is from the clean slab and the free atom, and is negative where the atom binds. A barrier for hopping is the highest saddle on the lowest route that was found from the adatom's lowest site to a copy of it, less that site's energy. A structure counts as rearranged, and not as a site, if an atom of the slab has left its place, or if the adatom lies over 2 Å below where it would touch the slab from above (by covalent radii).", "energies_eV": {"barrier for hopping, in the easiest direction": {"RPBE": 0.4, "r²SCAN+rVV10": 0.247}, "adsorption energy": {"RPBE": -3.604, "r²SCAN+rVV10": -3.577}}, "rates_per_second": {"about": "At 25, 100, 250 and 400 °C, for crossing one copy of that saddle from the site that its barrier counts from, by transition-state theory with no tunnelling or recrossing. Every method takes RPBE's prefactors, which treat the adatom alone, on a held slab, as a quantum harmonic oscillator. The prefactors haven't been checked against measurements, and an error of 0.1 eV in a barrier changes a rate 49-fold at 25 °C and 5.6-fold at 400 °C.", "hopping, in the easiest direction": {"prefactor": "3.3e12, 3.3e12, 3.3e12, 3.3e12 (from vibrations of 3.1, 3.6 and 6.9 THz at the site, and 3.8 and 6.1 THz across the saddle)", "RPBE": "5.8e5, 1.3e7, 4.6e8, 3.3e9", "r²SCAN+rVV10": "2.2e8, 1.5e9, 1.4e10, 4.6e10"}}, "routes_in_RPBE": {"barrier for hopping, in the easiest direction": "Routes of this height span the whole plane. On the corrected potential one of them has 2 moves, of 2.5 and 2.5 Å, and advances by (5.0, 0.0) Å."}, "sites_and_saddles_in_RPBE": {"lowest site": {"place": "0.3 Å from an hcp hollow (above an atom of the second layer)", "nearest_neighbours_A": "2 Co at 2.23, 1 Ir at 2.37", "height_over_the_clean_slab's_outermost_atom_A": 1.67, "most_displaced_atom_of_the_slab": "Ir, by 0.12 Å", "adatom's_Bader_charge_e": 0.51, "adatom's_Hirshfeld_moment_muB_along_the_top_layer's": -0.84, "change_in_the_work_function_eV": -0.92, "atoms_around_the_adatom_A": "Mo 0.00 0.00 0.00; Co -1.11 -0.90 -1.70; Co 0.22 1.42 -1.70; Ir 1.54 -0.89 -1.57; Co -2.29 1.32 -1.70; Co 0.22 -3.04 -1.74; Co 2.74 1.33 -1.74; Co 0.23 -0.13 -3.76; Ir -3.56 -0.86 -1.68; Ir -1.04 3.51 -1.68; Co -2.30 -3.04 -1.76; Co 1.48 3.51 -1.75"}, "saddle of the hop": {"energy_over_the_lowest_site_eV": 0.4, "place": "0.3 Å from a bridge", "nearest_neighbours_A": "1 Co at 2.16, 1 Ir at 2.34", "height_over_the_clean_slab's_outermost_atom_A": 1.74, "most_displaced_atom_of_the_slab": "Co, by 0.14 Å", "adatom's_Bader_charge_e": 0.49, "adatom's_Hirshfeld_moment_muB_along_the_top_layer's": -1.26, "change_in_the_work_function_eV": -0.95, "adatom's_rough_share_of_the_motion_along_the_path": 0.89, "atoms_around_the_adatom_A": "Mo 0.00 0.00 0.00; Co -1.09 0.15 -1.87; Ir 1.63 0.14 -1.67; Co 0.26 -2.01 -1.67; Co 0.26 2.32 -1.73; Co -2.25 -2.02 -1.79; Co -2.25 2.34 -1.80; Co 2.81 -2.04 -1.82; Ir -3.51 0.17 -1.76; Co 0.28 0.90 -3.82; Co 2.80 2.35 -1.82; Co -0.97 -1.30 -3.81"}, "other site 1": {"energy_over_the_lowest_site_eV": 0.138, "place": "an hcp hollow (above an atom of the second layer)", "nearest_neighbours_A": "3 Co at 2.24", "height_over_the_clean_slab's_outermost_atom_A": 1.54, "most_displaced_atom_of_the_slab": "Co, by 0.10 Å", "adatom's_Bader_charge_e": 0.49, "adatom's_Hirshfeld_moment_muB_along_the_top_layer's": -1.04, "change_in_the_work_function_eV": -0.83, "atoms_around_the_adatom_A": "Mo 0.00 0.00 0.00; Co 0.00 1.55 -1.61; Co -1.34 -0.78 -1.61; Co 1.35 -0.78 -1.61; Ir -2.51 1.45 -1.49; Ir 2.51 1.45 -1.49; Ir 0.00 -2.90 -1.49; Co 0.00 0.00 -3.63; Co -1.26 3.63 -1.62; Co -3.77 -0.73 -1.62; Co 1.26 3.63 -1.62; Co -2.52 -2.91 -1.62; Co 3.78 -0.73 -1.62; Co 2.52 -2.91 -1.62"}}, "clean_surface": {"work_function_eV": {"RPBE": 4.95, "r²SCAN+rVV10": 5.29}, "top_layer's_d_band_centre_from_the_Fermi_level_eV": {"RPBE": {"Co": -1.43, "Ir": -2.1}}, "largest_Hirshfeld_moment_of_an_atom_muB": {"RPBE": 1.79, "r²SCAN+rVV10": 1.85}}, "free_atom": {"moment_muB": {"RPBE": 6.0, "r²SCAN+rVV10": 6.0}}, "run_times": ["r²SCAN+rVV10 relaxation of a bulk metal in the DFT code (2 atoms): 14 s on 8 vCPUs (AMD EPYC).", "r²SCAN+rVV10 relaxation of a clean slab (64 atoms): 381 s on 16 vCPUs (AMD EPYC).", "RPBE relaxation of a bulk metal in the DFT code (2 atoms): 13 s on 8 vCPUs (AMD EPYC).", "RPBE relaxation of a clean slab, 2 runs (64 atoms): 60 to 320 s each on 16 vCPUs (AMD EPYC 9755, Intel Xeon 6975P-C).", "search for sites and paths on the learned potential PET-OMat-S v1.0.0 (65 atoms): 78 s on 8 vCPUs (Intel Xeon).", "RPBE single points that steer the search in the DFT code, 7 runs (65 atoms): 138 to 434 s each on 16 vCPUs (AMD EPYC, AMD EPYC 9755).", "search for sites and paths on the learned potential PET-OMat-S v1.0.0, corrected to the DFT points so far, 5 runs (65 atoms): 139 to 604 s each on 8 vCPUs (AMD EPYC).", "RPBE points that settle a minimum, and its search for lower states, in the DFT code, 2 runs (65 atoms): 257 to 278 s each on 16 vCPUs (AMD EPYC).", "RPBE points that settle a saddle, and its search for lower states, in the DFT code (65 atoms): 636 s on 16 vCPUs (Intel Xeon).", "RPBE single point of a clean slab, with the search for lower states, in the DFT code (64 atoms): 334 s on 16 vCPUs (AMD EPYC 9755).", "RPBE states of a free atom in the DFT code (1 atoms): 9 s on 8 vCPUs (AMD EPYC).", "RPBE single points for the adatom's vibrations in the DFT code, 2 runs (65 atoms): 270 to 504 s each on 16 vCPUs (AMD EPYC).", "r²SCAN+rVV10 single point of a clean slab, with the search for lower states, in the DFT code (64 atoms): 1,247 s on 16 vCPUs (Intel Xeon).", "r²SCAN+rVV10 states of a free atom in the DFT code (1 atoms): 34 s on 8 vCPUs (AMD EPYC).", "r²SCAN+rVV10 points that settle a minimum, and its search for lower states, in the DFT code, 2 runs (65 atoms): 769 to 1,870 s each on 16 vCPUs (AMD EPYC, Intel Xeon Platinum 8488C).", "r²SCAN+rVV10 points that settle a saddle, and its search for lower states, in the DFT code (65 atoms): 2,000 s on 16 vCPUs (Intel Xeon)."]}